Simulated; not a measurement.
{"formula": "Sr2AlNbO6", "space_group": "Fm-3m", "property": "point defect", "of": {"defect": "Mg on Al's site"}, "method": {"name": "r²SCAN supercell at one k-point, searched from several starting structures in PBEsol, corrected for its size, and set against HSE06's band edges", "program": "VASP 6.6.1, with our DFT code for the band edges and the permittivity, and pydefect 0.10.1 for the correction", "known_error": "Twenty-four acceptors' levels were 0.26 eV from measured ones on average, and mostly too deep; formation energies were 0.5 eV off for Schottky and Frenkel pairs, nearly all in halides, and a like calculation of neutral oxygen vacancies was 0.8 eV off."}, "notes": ["Charges from +1 to −1 were calculated, in a supercell of 60 atoms whose images lie 9.5 Å apart. There, at one mean-value k-point, away from Γ, VASP relaxed nine defect structures with PBEsol, and then, with r²SCAN, the best at each charge that the defect held. A relaxation stops, often at its first step in the second functional, once it is predicted to gain under 4 meV more in the first or 8 meV in the second, and that gain is counted. One that runs out of steps may have up to 50 meV left. The size correction (after Kumagai and Oba) uses a static permittivity of 26.", "This Mg has no valence electron left to give once the defect's charge is −1, so at +1 the further holes are on the host's atoms. Only the nearest neighbours are listed, so longer bonds may be left out. In such a compound of Nb, HSE06's gap may be too wide as well as too narrow, and the levels' depths err with it. The edges' error also passes into the formation energies of charged states, and of those with a shallow or localised carrier.", "The remaining notes are on the crystal's structure and ground state.", "In a wide-gap oxide of Ti, V, Nb, Ta, Mo or W, the gap in r²SCAN is typically 0 to 15% below the measured edge of absorption, by our tests."], "caution": "Some of these results are doubtful; see the notes after them.", "structure": {"cell": {"a": 7.788}, "sites": [["Sr", "8c", 0.25, 0.25, 0.25], ["Al", "4a", 0, 0, 0], ["Nb", "4b", 0.5, 0.5, 0.5], ["O", "24e", 0.2455, 0, 0]], "relaxed_in": "r²SCAN", "starting_structure": "a calculated one from the Materials Cloud three-dimensional crystals database, as copied in the data set Massive Atomic Diversity"}, "values": {"host_band_gap_eV": 4.51, "stable_charges": [-1], "further_charges_may_be_stable": true, "transition_levels": [], "formation_energy_with_fermi_level_at_valence_band_top_eV": {"-1": 2.11}, "formation_energy_with_fermi_level_in_mid_gap_eV": -0.15, "growth_for_these_energies": {"favours_the_defect": "most", "chemical_potentials_from_elements_at_0_K_eV": {"Mg": -4.85, "Al": -7.16}, "in_equilibrium_with": ["O₂ gas at 1000 K and 1 bar", "solid MgO from the Materials Project", "solid SrO from the Materials Project", "solid Sr₃MgNb₂O₉ from our own calculations"]}}, "ground_state": {"method": "r²SCAN", "program": "our DFT code", "energy_above_hull_meV_per_atom": 0, "magnetic_order": "none"}, "notes_on_the_results": {"notes": ["Aligned by the mean electrostatic potential, HSE06's valence-band top lies 0.76 eV below r²SCAN's, and its conduction-band bottom 0.31 eV above r²SCAN's, whose gap is 3.44 eV with the supercell's settings. Unless it is said below, a deep level stays put while those edges move, so its depth changes by that edge's shift.", "At a charge of −1, it has 6 O at 1.98 Å, where Al had 6 O at 1.91 Å. At a charge of +1, it has 6 O at 1.90 to 1.99 Å, where Al had 6 O at 1.91 Å, and two O have formed a bond of 1.54 Å.", "Not every starting structure settled in the search for a distortion that traps a hole at a charge of −1, so a lower state at a charge of 0 may have been missed.", "These further numbers aren't settled. At a charge of 0 the search for a trapped hole found one that is bound by 0.32 eV, but without the hole that structure relaxes in PBEsol to 0.17 eV below the counted one at −1. The distortion that traps the hole costs 0.97 eV, so that its light would peak at 3.23 eV. With a calculated band mass of 1.8 free-electron masses, a hydrogen-like model would bind the hole at a charge of 0 by roughly 0.037 eV.", "At a charge of +1, but for the move of the valence-band top to HSE06's, holes are bound hardly more deeply than in the perfect crystal, if at all, and may lie on the host. So that charge isn't counted. Whether a charge more positive than −1 is stable isn't known, since that turns on an energy that this method can't give.", "These numbers aren't settled, and are only for information. With the Fermi level at the valence-band top, the formation energy came out at 1.79 eV at a charge of +1. Counted from the valence-band top, the runs put the level (+1/−1) at 0.16 eV.", "O₂ is taken as no richer than at 1000 K and 1 bar, and all else is at 0 K. With the Fermi level less than 2.40 eV below the conduction-band bottom its energy is below zero, so it would form until it had pushed the Fermi level back."]}, "run_times": {"this_property": ["Our DFT code, r²SCAN single point (10 atoms, 4×4×4 k-mesh): 4 s on 4 vCPUs (Intel Xeon 6975P-C).", "Our DFT code, HSE06 single point (10 atoms, 4×4×4 k-mesh): 8 s on 16 vCPUs (Intel Xeon).", "Our DFT code, r²SCAN single point with band energies (10 atoms, 6×6×6 k-mesh, bands at 4 k-points): 6 s on 4 vCPUs (Intel Xeon 6975P-C).", "Our DFT code, r²SCAN DFPT Γ-point phonons, permittivity and Born charges with their ground state (10 atoms, 4×4×4 k-mesh, further k-points of its own for the field's response): 24 s on 4 vCPUs (AMD EPYC).", "pydefect, finite-size charge corrections, 14 runs: 2 to 3 s each on 4 vCPUs (AMD EPYC), summing to 33 s.", "Its runs, timed or not, include those on the perfect crystal, and any on an element, but not those behind its hull of competing phases."]}}